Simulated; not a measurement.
{"formula": "Tc", "space_group": "P6_3/mmc", "property": "the elastic constants, and the bulk, shear and Young's moduli", "method": {"name": "small strains, starting from the crystal as relaxed in vdW-DF2", "program": "VASP 6.6.1", "run_in": "vdW-DF2", "as_run": ["VASP strained the relaxed crystal, in vdW-DF2."], "in_general": "The cell is strained slightly along each independent direction, its atoms are relaxed, and the elastic constants are read from the stresses, in the ground state's own method and magnetic order. The moduli are Hill's means for a dense polycrystal at 0 K. They say how a perfect crystal gives at first, and nothing of when it yields or breaks. Our DFT code, VASP or ABINIT gives the forces and stresses, and our own scripts fit the constants to them. Outside our DFT code they also relax the atoms, and they correct VASP's stress for its cutoff."}, "notes": ["VASP strained the relaxed crystal, in vdW-DF2."], "values": {"bulk_modulus_in_GPa": 248, "shear_modulus_in_GPa": 115, "Young's_modulus_in_GPa": 300}, "structure": {"cell": {"a": 2.817, "c": 4.499}, "sites": [["Tc", "2c", "1/3", "2/3", 0.25]], "relaxed_in": "vdW-DF2", "starting_structure": "a measured one from the Crystallography Open Database"}, "notes_on_the_results": {"notes": ["Elastic constants in GPa (atoms relaxed under strains of about 2%, x along a and y in the plane of a and b): C₁₁ = 408, C₁₂ = 181, C₁₃ = 149, C₃₃ = 456, C₄₄ = 102.", "A polycrystal, by Hill's mean: bulk modulus 248 GPa, shear modulus 115 GPa, Young's modulus 300 GPa, Poisson's ratio 0.30."]}, "run_times": {"this_calculation": ["The learned potential PET-OMat, finite-difference Hessian to precondition DFT's relaxation, 4 runs (2 atoms): 1 to 10 s each on 4 vCPUs (AMD EPYC), summing to 22 s.", "VASP, vdW-DF2 relaxation in a fixed cell for the elastic constants, 4 runs (2 atoms, 15,138 k-points): from 71 s (1 step) to 2.6 h (8 steps) on 16 vCPUs, summing to 3.3 h.", "Together these used 53 vCPU-hours."]}}